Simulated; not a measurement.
{"formula": "Cu2InAlSe4", "space_group": "I-42m", "property": "point defect", "of": {"defect": "Mg on Cu's site"}, "method": {"name": "r²SCAN supercell at one k-point, searched from several starting structures in PBEsol, corrected for its size, and set against HSE06's band edges", "program": "VASP 6.6.1, with our DFT code for the band edges and the permittivity, and pydefect 0.10.1 for the correction"}, "notes": ["Only the nearest neighbours are listed, so longer bonds may be left out.", "The remaining notes are on the crystal's structure and ground state.", "r²SCAN puts Cu's and Ag's filled d levels too high, so such a compound's gap is typically 0.6 to 1.1 eV too narrow, and can close."], "caution": "Some of these results are doubtful; see the notes after them.", "structure": {"cell": {"a": 5.694, "c": 11.354}, "sites": [["Cu", "4d", 0, 0.5, 0.25], ["In", "2a", 0, 0, 0], ["Al", "2b", 0, 0, 0.5], ["Se", "8i", 0.2341, 0.2341, 0.3673]], "relaxed_in": "r²SCAN", "starting_structure": "a calculated one from the Alexandria database"}, "values": {"host_band_gap_eV": 1.18, "stable_charges": [1, 0], "transition_levels": [{"charges": "+1/0", "above_valence_band_eV": 1.16, "below_conduction_band_eV": 0.02, "kind": "shallow donor"}], "formation_energy_with_fermi_level_at_valence_band_top_eV": {"+1": -0.33, "0": 0.84}, "formation_energy_with_fermi_level_in_mid_gap_eV": 0.26, "growth_for_these_energies": {"favours_the_defect": "most", "chemical_potentials_from_elements_at_0_K_eV": {"Mg": -2.15, "Cu": 0.0}, "in_equilibrium_with": ["the phases into which the crystal would decompose, in its place", "elemental Cu", "solid CuAlSe₂ from the Materials Project", "solid MgAl₂Se₄ (structure by analogy)"]}}, "ground_state": {"method": "r²SCAN", "program": "our DFT code", "energy_above_hull_meV_per_atom": 5, "magnetic_order": "none"}, "notes_on_the_results": {"notes": ["Charges from +1 to −1 were calculated, in a supercell of 48 atoms whose images lie 10.6 Å apart. There, at one mean-value k-point, away from Γ, VASP relaxed ten defect structures with PBEsol, and then, with r²SCAN, the best at each charge that the defect held. A relaxation stops, often at its first step in the second functional, once it is predicted to gain under 4 meV more in the first or 8 meV in the second, and that gain is counted. One that runs out of steps may have up to 50 meV left. The size correction (after Kumagai and Oba) uses a static permittivity of 9.9 to 10.8 by axis, from our DFT code's perturbation theory with r²SCAN. That functional gives this crystal a direct gap of only 0.43 eV, so the permittivity is a rough one, from a coarse k-mesh that avoids the points of high symmetry.", "Aligned by the mean electrostatic potential, HSE06's valence-band top lies 0.65 eV below r²SCAN's, and its conduction-band bottom 0.10 eV above r²SCAN's, whose gap is 0.44 eV with the supercell's settings. Unless it is said below, a deep level stays put while those edges move, so its depth changes by that edge's shift.", "The level (+1/0) is shallow: no deeper state of its electron was found by a search that began in PBEsol, and a hydrogen-like model with a calculated band mass of 0.12 free-electron masses binds it by roughly 0.015 eV.", "At a charge of +1, it has 4 Se at 2.53 Å, where Cu had 4 Se at 2.42 Å.", "These energies put the crystal 5 meV per atom above its competing phases of other formulas, which is within the functional's error, so it is taken as level with them, which narrows the chemical potentials' range or fixes them.", "At a charge of −1 the extra electrons spread widely from each of the search's usual starting structures that settled in PBEsol, whose conduction band lies too low. So three distorted starting structures were relaxed again at a k-point where that band lies 0.36 eV higher. The lowest structure that kept those electrons localised was relaxed in r²SCAN at the usual k-point, and kept them there too.", "With the Fermi level at the valence-band top, the formation energy is 3.25 eV at a charge of −1. By these runs that charge is never stable, and in a larger cell the defect may not keep it.", "With the Fermi level less than 0.33 eV above the valence-band top its energy is below zero, so it would form until it had pushed the Fermi level back.", "Another form of this crystal is 1 meV per atom lower, so this one may be unstable to a distortion that this supercell can't hold."], "on_the_method": {"known_error": "Twenty donors' levels were 0.15 eV from measured ones on average, but the seven deeper than 0.1 eV were 0.4 off and the worst 1.4; formation energies were 0.5 eV off for Schottky and Frenkel pairs, nearly all in halides, and a like calculation of neutral oxygen vacancies was 0.8 eV off."}}, "run_times": {"this_property": ["Our DFT code, r²SCAN single point (8 atoms, 75 k-points): 9 s on 4 vCPUs (Intel Xeon).", "Our DFT code, HSE06 single point with band energies (8 atoms, 75 k-points, bands at 1 k-point): 45 s on 16 vCPUs (Intel Xeon).", "Our DFT code, r²SCAN single point with band energies (8 atoms, 5×5×5 k-mesh, bands at 4 k-points): 9 s on 4 vCPUs (Intel Xeon).", "Our DFT code, r²SCAN DFPT permittivity and Born charges with their ground state (8 atoms, 75 k-points): 17 min on 4 vCPUs (Intel Xeon).", "Our DFT code, r²SCAN DFPT Γ-point phonons with their ground state (8 atoms, 75 k-points): 16 min on 16 vCPUs (Intel Xeon).", "pydefect, finite-size charge corrections, 11 runs: 2 to 4 s each on 4 vCPUs, summing to 32 s.", "Its runs, timed or not, include those on the perfect crystal, and any on an element, but not those behind its hull of competing phases."]}}